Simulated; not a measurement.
{"formula": "Tl6Si2O7", "space_group": "P-3", "property": "electronic permittivity and Born charges", "method": {"name": "HSE06 perturbation theory, with the ions held, on the structure from r²SCAN", "program": "dft", "known_error": "In our tests of HSE06 on 19 crystals without moments, the electronic permittivity was typically 2% from the measured one, and at worst 35% too low."}, "notes": ["The indices and the reflectance, at normal incidence, hold well below the gap and above the vibrations, and the polarisability is by Clausius and Mossotti's relation. A single permittivity is a mean over directions, and the single index and the reflectance follow from the mean electronic permittivity. The principal indices are listed lowest first, and the birefringence is their spread.", "Tensors have x along a and y in the plane of a and b, and a Born tensor is that of the atom at its site's listed position, with a row for each direction of the field. An element's sites are numbered in the structure's order.", "The structure's stability wasn't tested in HSE06.", "The values leave out spin–orbit coupling.", "The remaining notes are on the crystal's structure and ground state.", "The gap in r²SCAN is typically 20 to 30% too narrow, by our tests."], "caution": "Some of these results are doubtful; see the notes after them.", "values": {"electronic_permittivity": 4.24, "refractive_index": 2.06, "principal_refractive_indices": [2.056, 2.056, 2.068], "birefringence": 0.012, "reflectance_below_the_gap": 0.12, "electronic_polarisability_Å3_per_formula_unit": 40.3, "electronic_permittivity_tensor": [[4.23, 0, 0], [0, 4.23, 0], [0, 0, 4.28]], "born_charges_e": [{"site": "Tl1", "mean": 1.67, "tensor": [[1.71, -0.13, -0.01], [-0.15, 1.66, 0], [0.02, -0.01, 1.64]]}, {"site": "Tl2", "mean": 1.61, "tensor": [[1.4, -0.39, 0], [-0.35, 1.67, 0.02], [-0.03, 0.01, 1.77]]}, {"site": "Si1", "mean": 3.48, "tensor": [[3.82, 0.15, 0], [-0.15, 3.82, 0], [0, 0, 2.81]]}, {"site": "Si2", "mean": 3.5, "tensor": [[3.77, 0.28, 0], [-0.28, 3.77, 0], [0, 0, 2.94]]}, {"site": "O1", "mean": -2.39, "tensor": [[-1.8, -0.15, 0], [0.15, -1.8, 0], [0, 0, -3.57]]}, {"site": "O2", "mean": -2.4, "tensor": [[-2.75, -0.27, 0.2], [-0.24, -2.41, 0.26], [0.22, 0.32, -2.05]]}, {"site": "O3", "mean": -2.41, "tensor": [[-2.8, -0.27, -0.22], [-0.13, -2.33, -0.29], [-0.22, -0.35, -2.08]]}]}, "structure": {"cell": {"a": 9.735, "c": 7.924}, "sites": [["Tl", "6g", 0.0366, 0.3525, 0.1317], ["Tl", "6g", 0.0527, 0.3597, 0.6204], ["Si", "2d", "1/3", "2/3", 0.3333], ["Si", "2d", "1/3", "2/3", 0.9156], ["O", "2d", "1/3", "2/3", 0.1243], ["O", "6g", 0.1489, 0.5549, 0.3887], ["O", "6g", 0.1496, 0.5522, 0.8593]], "relaxed_in": "r²SCAN", "starting_structure": "a calculated one from the Materials Project"}, "ground_state": {"method": "r²SCAN", "program": "dft", "energy_above_hull_meV_per_atom": 0, "magnetic_order": "none"}, "notes_on_the_results": {"notes": ["Those differ slightly, which adds to the error of any difference between the runs, and can by itself fail a check.", "The field's k-mesh was a little too coarse. So HSE06's response is corrected by two thirds of the change that r²SCAN shows from that mesh to a converged one, since HSE06's electronic permittivity changed by about that share in our tests. Uncorrected, the mean electronic permittivity is 4.18."]}, "run_times": {"this_property": ["HSE06 single point (30 atoms, 9 k-points): 30 s on 16 vCPUs (Intel Xeon).", "HSE06 DFPT permittivity and Born charges with their ground state (30 atoms, 9 k-points): 12 min on 32 vCPUs (Intel Xeon).", "r²SCAN DFPT permittivity and Born charges with their ground state (30 atoms, 9 k-points): 2.4 min on 16 vCPUs (Intel Xeon).", "r²SCAN DFPT permittivity and Born charges with their ground state (30 atoms, 36 k-points, further k-points of its own for the field's response): 2.9 min on 16 vCPUs (Intel Xeon).", "Together these used 8.1 vCPU-hours."]}}